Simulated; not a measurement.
{"formula": "LuYO3", "space_group": "C2", "property": "second-order optical susceptibility", "method": {"name": "r²SCAN perturbation theory to third order, for the electrons at low frequency with the ions held", "program": "The DFT code, with our own scripts for the figures over directions", "known_error": "In our tests on 17 crystals with gaps over 1.5 eV in r²SCAN, a main entry was typically 15% from the one measured with infrared light and at worst 3 times it, in NaNO₂, and small entries were far rougher."}, "notes": ["The response has local fields but no excitons, and keeps r²SCAN's own gap, which is about 4.4 eV on its k-mesh, though a mesh can miss the band edges.", "d is half of χ⁽²⁾, in Voigt's notation with x along a, y along b and z normal to both. Symmetry, and Kleinman's at low frequency, gives the entries that aren't listed, and all change sign in the inverted crystal.", "A powder's d is Kurtz and Perry's root mean square over orientations, which ignores phase matching. The largest d is a size, without its sign.", "Miller's ratio is the powder's d over the cube of the mean linear susceptibility.", "The remaining notes are on the crystal's structure and ground state.", "The gap in r²SCAN is typically 20 to 30% too narrow, by our tests."], "values": {"powder_d_pm_per_V": 0.14, "largest_d_with_pump_and_harmonic_polarised_alike_pm_per_V": 0.21, "light_polarised_for_that_d": "at θ = 90° from z and φ = 148° from x", "d_pm_per_V": {"d16": -0.2, "d22": 0.12, "d23": 0.1, "d14": 0.0}, "refractive_indices_for_light_polarised": {"along b": 1.95, "at θ = 47° from z and φ = 180° from x": 1.951, "at θ = 43° from z and φ = 0° from x": 1.953}, "miller_ratio_pm_per_V": 0.006}, "structure": {"cell": {"a": 14.822, "b": 10.485, "c": 10.481, "beta": 135}, "sites": [["Lu", "2a", 0, 0, 0], ["Lu", "2a", 0, 0.4987, 0], ["Lu", "4c", 0.2181, 0.4671, 0.9683], ["Lu", "4c", 0.249, 0.2171, 0.2156], ["Lu", "4c", 0.2491, 0.717, 0.2806], ["Y", "2b", 0, 0.4357, 0.5], ["Y", "2b", 0, 0.9343, 0.5], ["Y", "4c", 0.0009, 0.217, 0.7515], ["Y", "4c", 0.0024, 0.7175, 0.7549], ["Y", "4c", 0.2187, 0.9671, 0.4684], ["O", "4c", 0.0994, 0.3477, 0.9925], ["O", "4c", 0.0989, 0.8472, 0.2039], ["O", "4c", 0.101, 0.0886, 0.4936], ["O", "4c", 0.1016, 0.5882, 0.7109], ["O", "4c", 0.1278, 0.5756, 0.2768], ["O", "4c", 0.1299, 0.3566, 0.4793], ["O", "4c", 0.1302, 0.0733, 0.9791], ["O", "4c", 0.1323, 0.8589, 0.785], ["O", "4c", 0.1407, 0.1195, 0.2578], ["O", "4c", 0.1422, 0.8123, 0.5228], ["O", "4c", 0.1442, 0.616, 0.0255], ["O", "4c", 0.1454, 0.316, 0.7663]], "relaxed_in": "r²SCAN", "starting_structure": "a guess, made by putting other elements into another crystal's structure, and relaxing or resizing it with learned potentials"}, "ground_state": {"method": "r²SCAN", "program": "dft", "energy_above_hull_meV_per_atom": 3, "magnetic_order": "none"}, "run_times": {"this_property": ["r²SCAN DFPT Raman tensors and χ⁽²⁾ with their ground state (40 atoms, 2×2×2 k-mesh, 18-point k-mesh for the density and further k-points of its own for the field's response): 15 min on 16 vCPUs (Intel Xeon)."]}}